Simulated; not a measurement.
{"formula": "RhIr5", "space_group": "Cmmm", "property": "Mössbauer parameters", "of": {"nucleus": "193Ir"}, "method": {"name": "r²SCAN", "program": "dft", "known_error": "These runs use's own PAW data, which differ from the ground state's."}, "notes": ["Spin–orbit coupling is left out, which can move the gradients at and beside Ir. In our tests it moved some heavy elements' by next to nothing, and Bi's in Bi₂Se₃ by over half."], "caution": "Some of these results are doubtful; see the notes after them.", "structure": {"cell": {"a": 3.836, "b": 11.511, "c": 3.836}, "sites": [["Rh", "2a", 0, 0, 0], ["Ir", "2c", 0.5, 0, 0.5], ["Ir", "4i", 0, 0.3317, 0], ["Ir", "4j", 0, 0.1666, 0.5]], "relaxed_in": "r²SCAN", "starting_structure": "a calculated one from the Alexandria database"}, "values": {"sites": {"Ir1": {"isomer_shift_mm_per_s": 0.17, "quadrupole_splitting_mm_per_s": -0.33, "Vzz_1e21_V_per_m2": -2.12, "asymmetry": 0.19, "Vzz_axis": "along b"}, "Ir2": {"isomer_shift_mm_per_s": 0.17, "quadrupole_splitting_mm_per_s": -0.15, "Vzz_1e21_V_per_m2": -0.91, "asymmetry": 0.76, "Vzz_axis": "along c"}, "Ir3": {"isomer_shift_mm_per_s": 0.17, "quadrupole_splitting_mm_per_s": -0.14, "Vzz_1e21_V_per_m2": -0.88, "asymmetry": 0.09, "Vzz_axis": "along a"}}, "mean_isomer_shift_mm_per_s": 0.17}, "ground_state": {"method": "r²SCAN", "program": "dft", "energy_above_hull_meV_per_atom": 1, "magnetic_order": "none"}, "notes_on_the_results": {"notes": ["The parameters are for atoms at rest. Velocities are for the γ ray of 73 keV. The splitting has the sign of eQVzz, for the ground level's tabulated quadrupole moment Q of +751 mb (Stone, IAEA, INDC(NDS)-0833, 2021). A site's number counts its element's sites in the structure's order.", "At Ir1, a coarser mesh of k-points changes the quadrupole splitting by 0.02 mm/s.", "At Ir2, a coarser mesh of k-points changes the quadrupole splitting by 0.02 mm/s.", "At Ir3, a coarser mesh of k-points changes the quadrupole splitting by 0.01 mm/s.", "By Löwdin's projections in the DFT code, Ir1's d orbitals hold 7.85 electrons, and dxy + dx²−y² − (dxz + dyz)/2 − dz² is +0.02, with z along the axis of Vzz; Ir2's d orbitals hold 7.84 electrons, and dxy + dx²−y² − (dxz + dyz)/2 − dz² is 0.00, with z along the axis of Vzz; Ir3's d orbitals hold 7.85 electrons, and dxy + dx²−y² − (dxz + dyz)/2 − dz² is +0.01, with z along the axis of Vzz. These counts move charge from anions to cations, so they compare only between sites with like neighbours, and to about 0.03 electron. A positive imbalance makes Vzz more positive, but uneven p orbitals, which aren't counted, often outweigh it.", "The isomer shift is against Ir metal, from the density at the nucleus by a straight line that is fitted to the measured shifts of 7 sites. So few sites make the known error itself unsure, and five of them are complex ions, which we calculated in salts of our own choice."]}, "run_times": {"this_property": ["r²SCAN single point with electric field gradients (6 atoms, 4,500 k-points): 61 s on 4 vCPUs (Intel Xeon).", "r²SCAN single point with electric field gradients on a coarser k-mesh as a check (6 atoms, 2,112 k-points): 37 s on 4 vCPUs (Intel Xeon).", "r²SCAN single point (6 atoms, 972 k-points): 29 s on 4 vCPUs (Intel Xeon).", "Together these used 8.5 vCPU-minutes."]}}